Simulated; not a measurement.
{"property": "core-level binding energies and their shifts (XPS)", "surface": "Si(110), with one H on each top Si atom", "species": "Hhfac (hexafluoroacetylacetone (enol)), after a reaction on the surface. It has become C5H3F6O2 (with H from the slab, bonded to the surface's Si). Within the slab 1 Si–H bond opened.", "structure_from": "r²SCAN+rVV10 in our DFT code relaxed it, after a search with a learned potential. That search was for the whole adsorbate and met this product on the way, so other products may lie lower, and the barrier to it wasn't calculated. In that functional it lies at -1.51 eV from the clean slab and the free adsorbate.", "series": ["Core levels of the products of the adsorption of Hhfac on H-ended Si, changing the face"], "slab": "The slab was cut from the bulk crystal, with 5 atomic layers and an H-capped back. The lowest layer and its H are held. Here its cell has 60 Si, 26 H, 2 O, 5 C and 6 F in all, on 1.25 nm², which makes 0.80 of the added species per nm².", "definition": "A binding energy is the energy that takes one electron out of that atom's core shell, with the other electrons relaxed and the nuclei held, as in the main line of an X-ray photoelectron spectrum (XPS). It counts from the clean face's vacuum level, with the substrate's own lines held where they are on the clean face, as spectra are aligned in practice. A measured spectrum counts from the sample's Fermi level, and so lies several eV lower, so it's the distances between the lines here, the substrate's included, that compare with one. A shift is this line less the other, so that a positive one is a higher binding energy. Its initial-state part is the change in the depth of the shell's Kohn–Sham level without a hole, and its final-state part is the rest, which is negative where the hole is better screened. Satellites, multiplets and vibrations are left out.", "method": "Plane-wave PAW DFT in VASP 6.6.1, in r²SCAN, HSE06 and PBEsol, all on that one structure, with a cutoff of 450 eV, real-space projectors, Gaussian smearing of 0.05 eV, a shifted 2×2 mesh, and the Coulomb kernel cut off across the vacuum. The PAW files are Si_GW, H, O, C and F. Each energy is the difference of two self-consistent total energies, with and without the hole (ΔSCF). The hole is spherical and has no spin, and the rest of the core is frozen. The runs have no spin. The electron leaves the slab. Our own classical correction turns the thin slab, with a hole in every cell, into a thick solid with one hole. It treats the hole as a charge in a layered dielectric (after Komsa and Pasquarello, Phys. Rev. Lett. 110, 095505, 2013), whose permittivity is the slab's own answer to a field in r²SCAN. With a hole the bands' fillings are held, with few or no empty bands, so VASP's warnings of too few bands and of their order are expected. The energy is minimised until a step gains under 3 meV, or for at most 16 steps (twice, if those still gain over 30), in PBEsol from the ground state's orbitals, and then in each other functional from the last one's. That aims at the state which grows out of the ground state, though where the hole pulls an empty level down, electrons can drift into it. HSE06 took one point of that mesh, plus r²SCAN's change from there to the whole mesh. Charges are Bader's, from critic2, and count the hole's own. They're only a rough guide to a shift, since a hole makes its atom's basin swell, and the border between two atoms of one element moves easily. So a species' gain of Bader electrons overstates what the hole draws from the slab, most of all where its atom is bonded to the surface. A bond here is a distance within about 0.4 Å of the sum of two covalent radii.", "scale": "The calculation gives only differences, so each functional is made to match one measured line of each element, which no shift depends on: O 1s at 539.9 eV in H2O gas (as given by Ozaki et al., 2016); F 1s at 694.31 eV in HF gas (as given by Beach, 1985); C 1s at 290.84 eV in CH4 gas (as given by Wang and Chong, 2025); Si 2p3/2 at 107.1 eV in SiH4 gas (our estimate from the 107.3 eV that Ozaki et al., 2016 give for Si 2p, which we take for the doublet's centre).", "known_errors": "Our lab check was on bare and ended faces of Si, Ge, diamond and SiC, small organic molecules on Si and Ge, and bare III–V faces. r²SCAN missed 31 measured shifts between two lines of one element in one sample by 0.12 eV on average, or 25% of their mean size (HSE06 by 0.12 eV and PBEsol by 0.14 eV), and by 0.6 at most, and had the right sign in 24 of the 25 of 0.2 eV or more. It missed 6 distances between lines of unlike elements by 0.17 eV on average, or 0.06% (HSE06 by 0.16 eV and PBEsol by 0.24 eV), and by 0.3 at most. In a change of those from one species or surface to another it missed by 0.23 eV, or 25% of the changes' mean size. That met our own marks. It had no case like this one, with such a species on this sort of substrate, so these values' errors may be larger. On the molecules by which we chose the PAW files, r²SCAN's shifts differed on average from those of all-electron PySCF, whose whole core relaxes, by 0.03 eV for O (2%; 8 molecules; 0.05 eV in the final-state part alone), 0.03 eV for F (3%; 8 molecules; 0.01 eV in the final-state part alone), 0.05 eV for C (1%; 10 molecules; 0.03 eV in the final-state part alone) and 0.18 eV for Si (7%; 6 molecules; 0.11 eV in the final-state part alone). In tests on a few insulators and semiconductors, a line moved by 0.03 eV on average and 0.16 at most with the holes twice as far apart, at the same coverage (21 holes, in PBEsol); by 0.03 eV on average and 0.10 at most with a thicker slab (9 holes, in PBEsol); by 0.01 eV on average and 0.08 at most with a finer k-mesh (15 holes, in PBEsol); by 0.03 eV on average and 0.13 at most with a cutoff of 600 eV and exact projectors (9 holes, in r²SCAN). No shift of a surface species from a free molecule was checked against measurements, and such a one also has the error of the face's vacuum level. The lines are for this coverage, and include the field of the species in the other cells. In three PBEsol tests outside metals, a quarter of the coverage moved a line by 0.14 to 0.37 eV, or 14 to 27% of the species' change to the vacuum level. A line also depends on its structure: bonds 0.02 Å shorter moved one molecule's Hf 4f by 0.22 eV.", "substrate": {"about": "Its own lines are of a hole on one atom near the clean slab's middle, which is only 4 Å under its outermost atoms, moved by their initial-state shifts to the mean of that element's atoms there.", "binding_energy_eV": {"Si 2p3/2": {"r²SCAN": 103.88, "HSE06": 103.96, "PBEsol": 104.03}}, "electronic_permittivity_in_the_slab's_middle_in_r²SCAN": 10.7, "change_of_the_vacuum_level_from_the_clean_face's_in_r²SCAN_eV": 0.47}, "lines": [{"line": "O 1s", "atom": "O1", "which_is": "O in C5H3F6O2, bonded to C, and to Si of the surface", "atoms_like_it_with_itself": 1, "bond_lengths_ang": {"C": [1.43], "surface Si": [1.7]}, "hydrogen_bonds": ["accepted from O, 2.17 Å from the H"], "height_over_the_clean_face's_outermost_heavy_atom_ang": 1.5, "binding_energy_eV": {"r²SCAN": 536.87, "HSE06": 536.86, "PBEsol": 536.89}, "shifts": [{"from": "free Hhfac's O bonded to C", "eV": {"HSE06": -2.06, "PBEsol": -2.05}, "initial-state_part_in_r²SCAN_eV": -0.35, "final-state_part_in_r²SCAN_eV": -1.68}], "in_r²SCAN": {"bader_charge_without_and_with_the_hole_e": [-1.37, -0.82], "species'_gain_of_bader_electrons_with_the_hole": 0.19, "correction_for_the_hole's_images_already_included_eV": 2.65}}, {"line": "F 1s", "atom": "F2", "which_is": "F in C5H3F6O2, bonded to C", "atoms_like_it_with_itself": 6, "bond_lengths_ang": {"C": [1.34]}, "height_over_the_clean_face's_outermost_heavy_atom_ang": 4.7, "binding_energy_eV": {"r²SCAN": 693.01, "HSE06": 693.02, "PBEsol": 692.96}, "shifts": [{"from": "free Hhfac's F bonded to C (the mean of 6 such atoms, at 694.49 eV in r²SCAN, which lie from 694.41 to 694.63)", "eV": {"r²SCAN": -1.48, "HSE06": -1.51, "PBEsol": -1.49}, "initial-state_part_in_r²SCAN_eV": -0.58, "final-state_part_in_r²SCAN_eV": -0.9}], "in_r²SCAN": {"bader_charge_without_and_with_the_hole_e": [-0.66, 0.07], "species'_gain_of_bader_electrons_with_the_hole": 0.07, "range_of_the_like_atoms'_initial-state_shifts_from_this_one_eV": [-0.16, 0.09], "correction_for_the_hole's_images_already_included_eV": 3.23}}, {"line": "C 1s", "atom": "C3", "which_is": "C in C5H3F6O2, bonded to H, O and 2 C", "atoms_like_it_with_itself": 1, "bond_lengths_ang": {"H": [1.1], "O": [1.43], "C": [1.5, 1.53]}, "height_over_the_clean_face's_outermost_heavy_atom_ang": 2.7, "binding_energy_eV": {"r²SCAN": 292.03, "HSE06": 292.14, "PBEsol": 291.95}, "shifts": [{"from": "free Hhfac's C bonded to O and 2 C (the one at 294.47 eV in r²SCAN, 1.23, 1.43 and 1.54 Å from its heavy neighbours)", "eV": {"r²SCAN": -2.44, "HSE06": -2.59, "PBEsol": -2.41}, "initial-state_part_in_r²SCAN_eV": -1.01, "final-state_part_in_r²SCAN_eV": -1.43}], "in_r²SCAN": {"bader_charge_without_and_with_the_hole_e": [0.56, -0.53], "species'_gain_of_bader_electrons_with_the_hole": 0.16, "correction_for_the_hole's_images_already_included_eV": 2.86}}, {"line": "O 1s", "atom": "O4", "which_is": "O in C5H3F6O2, bonded to H and C", "atoms_like_it_with_itself": 1, "bond_lengths_ang": {"H": [0.97], "C": [1.34]}, "hydrogen_bonds": ["donated to O, 2.17 Å from the H"], "height_over_the_clean_face's_outermost_heavy_atom_ang": 3.1, "binding_energy_eV": {"r²SCAN": 538.42, "HSE06": 538.39, "PBEsol": 538.36}, "shifts": [{"from": "free Hhfac's O bonded to H and C", "eV": {"r²SCAN": -2.02, "PBEsol": -2.04}, "initial-state_part_in_r²SCAN_eV": -0.86, "final-state_part_in_r²SCAN_eV": -1.16}], "in_r²SCAN": {"bader_charge_without_and_with_the_hole_e": [-1.17, -0.76], "species'_gain_of_bader_electrons_with_the_hole": 0.11, "correction_for_the_hole's_images_already_included_eV": 2.92}}, {"line": "C 1s", "atom": "C5", "which_is": "C in C5H3F6O2, bonded to 2 C and O", "atoms_like_it_with_itself": 1, "bond_lengths_ang": {"C": [1.34, 1.51], "O": [1.34]}, "height_over_the_clean_face's_outermost_heavy_atom_ang": 3.5, "doubt": "Its energy was slow to settle, probably as electrons drifted into a level that the hole pulls down. So every functional's value may include some or all of that transfer, and a measured line may be split, or lie higher. ", "binding_energy_eV": {"r²SCAN": 291.8, "HSE06": 291.92, "PBEsol": 291.75}, "shifts": [{"from": "free Hhfac's C bonded to O and 2 C (the one at 294.33 eV in r²SCAN, 1.31, 1.36 and 1.52 Å from its heavy neighbours)", "eV": {"r²SCAN": -2.52, "HSE06": -2.57, "PBEsol": -2.51}, "initial-state_part_in_r²SCAN_eV": -1.27, "final-state_part_in_r²SCAN_eV": -1.25}], "in_r²SCAN": {"bader_charge_without_and_with_the_hole_e": [0.49, -0.53], "species'_gain_of_bader_electrons_with_the_hole": 0.13, "correction_for_the_hole's_images_already_included_eV": 2.99}}, {"line": "C 1s", "atom": "C6", "which_is": "C in C5H3F6O2, bonded to 3 F and C", "atoms_like_it_with_itself": 2, "bond_lengths_ang": {"F": [1.34, 1.34, 1.35], "C": [1.53]}, "height_over_the_clean_face's_outermost_heavy_atom_ang": 3.6, "binding_energy_eV": {"r²SCAN": 296.97, "HSE06": 297.21, "PBEsol": 296.77}, "shifts": [{"from": "free Hhfac's C bonded to 3 F and C (the one at 298.76 eV in r²SCAN, 1.32, 1.34, 1.35 and 1.54 Å from its heavy neighbours)", "eV": {"r²SCAN": -1.78, "HSE06": -1.84, "PBEsol": -1.78}, "initial-state_part_in_r²SCAN_eV": -0.5, "final-state_part_in_r²SCAN_eV": -1.28}], "in_r²SCAN": {"bader_charge_without_and_with_the_hole_e": [1.84, 0.89], "species'_gain_of_bader_electrons_with_the_hole": 0.12, "correction_for_the_hole's_images_already_included_eV": 3.03}}, {"line": "C 1s", "atom": "C7", "which_is": "C in C5H3F6O2, bonded to H and 2 C", "atoms_like_it_with_itself": 1, "bond_lengths_ang": {"H": [1.08], "C": [1.34, 1.5]}, "height_over_the_clean_face's_outermost_heavy_atom_ang": 3.4, "binding_energy_eV": {"r²SCAN": 289.61, "HSE06": 289.68, "PBEsol": 289.62}, "shifts": [{"from": "free Hhfac's C bonded to H and 2 C", "eV": {"r²SCAN": -2.18, "HSE06": -2.15, "PBEsol": -2.19}, "initial-state_part_in_r²SCAN_eV": -0.76, "final-state_part_in_r²SCAN_eV": -1.42}], "in_r²SCAN": {"bader_charge_without_and_with_the_hole_e": [0.06, -1.21], "species'_gain_of_bader_electrons_with_the_hole": 0.11, "correction_for_the_hole's_images_already_included_eV": 2.99}}, {"line": "Si 2p3/2", "atom": "Si8", "which_is": "surface Si bonded to 3 Si, and to O of the species", "atoms_like_it_with_itself": 1, "bond_lengths_ang": {"Si": [2.35, 2.36, 2.37], "species O": [1.7]}, "height_over_the_clean_face's_outermost_heavy_atom_ang": 0.1, "binding_energy_eV": {"r²SCAN": 104.92, "HSE06": 105.01, "PBEsol": 104.96}, "shifts": [{"from": "the substrate's own line", "eV": {"r²SCAN": 1.04, "HSE06": 1.05, "PBEsol": 0.93}, "initial-state_part_in_r²SCAN_eV": 0.67, "final-state_part_in_r²SCAN_eV": 0.37}], "in_r²SCAN": {"bader_charge_without_and_with_the_hole_e": [0.68, -0.37], "correction_for_the_hole's_images_already_included_eV": 2.36}}], "agreement_of_the_functionals": {"shifts_whose_sign_they_agree_on": 8, "shifts_whose_sign_they_disagree_on": 0, "their_mean_span": "0.07 eV, or 3% of the shifts' mean size"}, "clean_face's_top_atoms'_binding_energies_in_r²SCAN_eV": ["Si bonded to H and 3 Si, 0.0 Å deep: 104.13", "Si bonded to 4 Si, 1.9 Å deep: 103.92"], "structure": {"about": "In Å, with z along the outward normal. The atoms with lines are numbered, and the rest of the species and the slab's nearest atoms follow.", "cell_ang": [[11.531, 0.0, 0.0], [0.0, 10.872, 0.0], [0.0, 0.0, 25.0]], "atoms": ["O1 0.00 0.00 0.00", "F2 -2.72 -2.65 3.26", "C3 0.38 -0.62 1.23", "O4 -2.40 0.42 1.59", "C5 -1.98 -0.76 2.04", "C6 1.00 0.47 2.11", "C7 -0.76 -1.30 1.92", "Si8 -0.09 -0.94 -1.41", "H 1.18 -1.34 1.07", "C -3.11 -1.49 2.72", "F -4.10 -1.77 1.84", "F -3.66 -0.75 3.69", "F 1.25 -0.01 3.33", "F 2.16 0.91 1.60", "F 0.19 1.53 2.24", "H -0.59 -2.27 2.36", "H -1.71 0.83 1.05", "H -2.02 2.35 -0.25", "Si 1.84 -2.29 -1.49", "Si -2.04 -2.26 -1.45", "Si -0.10 0.46 -3.32", "H 1.82 2.35 -0.26", "H 1.87 -3.20 -0.30", "H -4.00 0.01 -0.30", "H 3.74 -0.06 -0.25", "H -5.86 -3.14 -0.26", "H -2.08 -3.18 -0.28", "Si -3.96 -0.91 -1.48", "Si -2.03 3.21 -1.47"]}, "run_times": ["the ground state of a slab in VASP, in PBEsol and then r²SCAN, with its answer to a field (99 atoms): 577 s on 16 vCPUs (Intel Xeon).", "the ground state of a slab in VASP, in PBEsol and then r²SCAN and then HSE06 (99 atoms): 638 s on 16 vCPUs (AMD EPYC).", "a core hole of a slab in VASP, in PBEsol and then r²SCAN, 8 runs (99 atoms): 276 to 555 s each on 16 vCPUs (AMD EPYC, Intel Xeon).", "a core hole of a slab in VASP, in PBEsol and then r²SCAN and then HSE06, 8 runs (99 atoms): 446 to 1,031 s each on 16 vCPUs (AMD EPYC, Intel Xeon)."]}